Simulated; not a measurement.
{"title": "Solution and diffusion of Cl in amorphous Ta₅₀N₃₂O₁₈", "host": "amorphous Ta₅₀N₃₂O₁₈", "guest": "Cl", "method": "Plane-wave PAW DFT in VASP 6.6.1, as means over periodic cells of 100 to 120 atoms that learned potentials quenched. The learned potential PET-MAD-S 1.6 mapped the guest's sites and hops. r²SCAN chose among them, and relaxed the lowest site and the highest saddle. PBEsol and RPBE are single points on those structures, scaled to their own volumes of the host, and may themselves prefer others. The searches, relaxations and vibrations used 400 eV, the k-point (¼, ¼, ¼), Gaussian smearing of 0.15 eV and, for most elements, cheaper PAW files. The final single points used 500 eV, a shifted 2×2×2 mesh and smearing of 0.1 eV, extrapolated to none, with the files N_GW_new, O_GW_new, Cl_h, Ta_pv. Atoms were moved without spin. r²SCAN's final run was repeated from starting moments for the glass alone, and for another structure if that or a rough test of its own gained over 0.01 eV. The lower counts, and the other methods have no spin. r²SCAN favours moments, so a few μB in a cell needn't mean that the real glass is magnetic. The potential's own forces on the glass alone were subtracted from it, and we added weak springs against the glass's rearrangements, which it puts too low. Sites and tops were ranked by DFT's single points, less the potential's estimate of their further relaxation, and it also chose the steps of DFT's relaxations. The highest saddle was converged on DFT's forces, has a negative curvature along its mode, and was relaxed to both sides. The energies of the other sites and tops are r²SCAN's single points at structures that the potential relaxed, and so are too high, and can lie over the converged saddle. The chain's neighbours and jumps are all the potential's, and its sample of places is spread evenly over the potential's ranking.", "lab_check": "This sort of case hasn't been checked against measurements. For H in metallic glasses, the same calculation mostly gave barriers that were too high, by 30 to 80%, and too low a D.", "known_errors": "Six cells with H, O or F were repeated in r²SCAN in four ways: on a 3×3×3 mesh, at 600 eV with more exact PAW files, relaxed on the final settings, and in a second program (our DFT code). The activation energy of diffusion moved by at most 0.08 eV or 6%, and the solution energy by at most 0.03 eV or 14% for H, and 0.11 eV or 3% for O and F. The search can err by more. A harder map, from another seed, changed neither energy in three cells with H. In six with O or F it left the solution energy alone, and changed the activation energy by −7 to +3%, or once by −13% through a fall of the glass's own. In three with Cl it moved the solution energy by −0.9 to +0.2 eV (up to 70%), and the activation energy by −8 to +39%. Relaxing four more sites in DFT gave a lower total energy in 2 of 12 cells with O or F, by 8 and 24% of the activation energy, perhaps through falls of the glass's own. No other guest had these tests. They came before a further search, with the guest in each host atom's place, which a cell names if it had it. Between the cells of one glass, the activation energy of diffusion has a standard deviation of about 15%. The solution energy's is 0.06 eV for H in alloys and 0.2 eV in nitrides and carbides (of a typical 0.4 eV), 0.2 to 0.3 eV for N, O and F (about 10%), 0.3 to 0.4 eV for B, C and Cl (35 to 50%), and 0.2, 0.45 and 0.7 eV for He, S and Ar (about 20%). Br's is 0.7 eV, as large as its typical value. A smaller difference between two hosts may be chance.", "the_host": {"cells": "3 periodic cells with no surface, chosen from four or five for a low energy and no strong Bragg peak, though so small a cell can be partly ordered or demixed. Learned potentials quenched them from the melt (NEP89, under 1 GPa, at about 100 and 600 K/ps; PET-MAD-S 1.6 at about 300 K/ps), with springs to keep hot anions from pairing. The learned PET-MAD-S 1.6 annealed each briefly and kept whichever of 410 or more local disturbances, swaps of unlike atoms among them, lowered it, and r²SCAN relaxed it to about zero stress, in our DFT code, which also gave its density and modulus. Such a glass can still settle further, and a deposited film can be more porous, less pure or crystalline.", "atoms_in_a_cell": {"N": 36, "O": 20, "Ta": 56}, "density_g_cm3": 13.16, "rough_bulk_modulus_GPa": 230.0}, "definitions": "The guest is one added, neutral atom in a cell of fixed size. No atom is taken out, so a slow reaction with the film could end lower. Its solution energy is that of the lowest site found, over the glass and one atom's share of Cl₂ gas, in the same method. The activation energy of permeation is that of the highest saddle on the lowest chain of hops found that repeats without end, in whichever direction is easiest, from the same zero, and can be negative. That of diffusion is the difference of the two. Both are for a dilute guest that has found the lowest site, with no pores, surfaces or other guests, and none of the three includes vibrations. A chain restores the glass once in each period, so any easier way that leaves it changed, as by trading places with its atoms, is missed. Sites at which the potential shows that the glass has had a fall of its own aren't used. Where DFT still finds that the glass's moves at the site or the saddle lower it without the guest, that energy counts from the lower glass. The guest's own damage can hide such a fall, and none is taken out of the total energies of the chain and the other places. Vibrations are the guest's own, harmonic, with the host held, and at the saddle the two highest count. All three can be real there, since the unstable mode also moves the host. A zero-point term is to be added to its energy. D can be off by several orders of magnitude, and by most when cold. It's the chain's mean squared jump times the quantum harmonic rate from the lowest site over the highest saddle, with no tunnelling, no other sites filled and no other saddles. Its mean over the cells is geometric. A partial volume comes from the rise in pressure and the host's rough bulk modulus, and so does the estimated change at a relaxed volume, which isn't included in any value. Neighbours are at most 15% farther than the nearest atom, or 28% once each distance is divided by the sum of the two covalent radii. atoms_near gives the x, y and z from the guest, in Å, of the atoms within 3.4 Å. Charges are Bader's.", "means_over_the_cells": {"solution_energy_eV": {"r²SCAN": -1.83, "PBEsol": -1.82, "RPBE": -0.96}, "activation_energy_of_permeation_eV": {"r²SCAN": 3.19, "PBEsol": 2.92, "RPBE": 3.24}, "activation_energy_of_diffusion_eV": {"r²SCAN": 5.1, "PBEsol": 4.72, "RPBE": 4.32}, "zero-point_terms_eV": {"r²SCAN": {"solution_energy": 0.03, "activation_energy_of_permeation": 0.03, "activation_energy_of_diffusion": 0.0}}, "log10_of_D_in_m²_per_s": {"25 °C": {"r²SCAN": -93.3, "PBEsol": -86.9, "RPBE": -80.1, "spread": 13.1}, "100 °C": {"r²SCAN": -75.9, "PBEsol": -70.9, "RPBE": -65.4, "spread": 10.5}, "400 °C": {"r²SCAN": -45.2, "PBEsol": -42.4, "RPBE": -39.4, "spread": 5.8}}, "log10_of_the_ideal_gas's_pressure_in_bar_that_half_fills_the_lowest_site": {"25 °C": {"r²SCAN": -52.0, "PBEsol": -51.5, "RPBE": -22.6, "spread": 29.4}, "100 °C": {"r²SCAN": -39.7, "PBEsol": -39.3, "RPBE": -16.2, "spread": 23.5}, "400 °C": {"r²SCAN": -18.0, "PBEsol": -17.8, "RPBE": -5.0, "spread": 13.0}}}, "methods_agree_on_the_sign_of": {"solution_energy": true, "activation_energy_of_permeation": true}, "methods'_spread_as_a_%_of_the_activation_energy_of_diffusion": 15, "by_cell": {"cell 1": {"search": "On the potential, 220 starts, 100 shakes of the lower sites and 562 rough paths gave sites at 107 places over 1 Å apart, and 40 saddles. No saddles were found to join 16 of the paths that were refined, which count by their highest points. Of its 194 minima, 1 wasn't used, as the glass there had made a move that, on the potential, also lowers it without the guest. In its further search for the lowest site, 1455 starts had the guest in a host atom's place, and that atom in a hole beside it.", "solution_energy_eV": {"r²SCAN": -1.86, "PBEsol": -1.86, "RPBE": -1.03}, "activation_energy_of_permeation_eV": {"PBEsol": 3.33, "RPBE": 3.57}, "activation_energy_of_diffusion_eV": {"r²SCAN": 5.53, "PBEsol": 5.19, "RPBE": 4.61}, "r²SCAN": {"lowest_site": {"neighbours_Å": "Ta 2.45, Ta 2.47, Ta 2.60, O 2.68, O 2.70, O 2.79, O 2.80", "charge_e": -0.62, "cell's_moment_μB": {"with_the_guest": 0.0, "glass_alone": 0.0}, "wavenumbers_per_cm": "227, 304, 318", "partial_volume_Å³": 12.4, "estimated_change_at_a_relaxed_volume_eV": -0.11, "host's_largest_move_Å": "O 4.23", "without_the_guest": "the glass relaxes to another state, at +0.38 eV on the searches' settings", "atoms_near": "Ta -1.60 1.42 1.18; Ta -0.26 1.25 -2.11; Ta 1.22 2.10 0.93; O 2.55 0.51 0.64; O -1.89 -0.74 1.78; O -0.78 -0.78 -2.56; O 2.02 -1.90 -0.37; O 1.89 0.92 -1.96; O 0.79 -0.82 2.66; N -3.29 0.45 -0.18; Ta -2.32 -2.39 0.58"}, "highest_saddle": {"neighbours_Å": "Ta 2.30, Ta 2.33, Ta 2.45, N 2.48, N 2.62, Ta 2.65, Ta 2.90", "charge_e": -0.8, "cell's_moment_μB": {"with_the_guest": 0.0, "glass_alone": 0.0}, "wavenumbers_per_cm": "116, 355, 440", "partial_volume_Å³": 29.5, "estimated_change_at_a_relaxed_volume_eV": -0.54, "host's_largest_move_Å": "N 1.92", "without_the_guest": "the glass relaxes to another state, at +1.23 eV on the searches' settings", "atoms_near": "Ta 1.44 -1.56 0.87; Ta -0.81 2.02 0.84; Ta 0.74 -1.08 -2.07; N -1.31 -1.01 -1.85; N 0.60 1.26 2.22; Ta -1.52 -2.17 -0.11; N 0.61 -2.74 -0.70; Ta -1.80 0.96 -2.07; Ta 1.04 1.75 -2.24; O -2.57 -1.22 1.14; N 2.90 -0.06 1.02; N -0.78 2.67 -1.36; O -2.76 1.54 -0.40; O -2.00 1.19 2.24; Ta 3.24 0.11 -0.92"}, "total_energies_over_the_lowest_site's_on_the_searches'_settings_eV": {"an_even_sample_of_the_places": [["2 O, 3 Ta", 2.72], ["3 O, 5 Ta", 3.71], ["2 N, 4 O, 4 Ta", 4.51], ["2 N, 2 O, 5 Ta", 5.24], ["2 N, 6 Ta", 5.38], ["2 N, 6 Ta", 5.93], ["1 N, 1 O, 4 Ta", 6.41], ["2 N, 5 Ta", 7.78], ["1 N, 6 Ta", 7.18], ["1 N, 5 Ta", 8.76]], "one_period_of_the_chain": [{"from": "1 N, 5 Ta", "site_eV": 5.82, "jump_Å": 2.5, "through": "2 N, 5 Ta", "converged_saddle_eV": 5.57}, {"from": "1 N, 2 O, 4 Ta", "site_eV": 5.08, "jump_Å": 1.7, "through": "1 N, 2 O, 4 Ta", "top_eV": 5.15}, {"from": "3 O, 3 Ta", "site_eV": 3.68, "jump_Å": 0.2, "through": "3 O, 4 Ta", "top_eV": 3.77}, {"from": "3 O, 4 Ta", "site_eV": 1.87, "jump_Å": 1.6, "through": "2 N, 2 O, 4 Ta", "top_eV": 4.62}, {"from": "2 N, 2 O, 4 Ta", "site_eV": 4.71, "jump_Å": 2.7, "through": "3 O, 3 Ta", "rough_path's_top_eV": 5.48}, {"from": "1 N, 3 O, 5 Ta", "site_eV": 4.53, "jump_Å": 2.5, "through": "1 N, 4 O, 5 Ta", "rough_path's_top_eV": 4.54}, {"from": "4 O, 3 Ta", "site_eV": 2.7, "jump_Å": 0.1, "through": "4 O, 2 Ta", "top_eV": 2.7}, {"from": "4 O, 2 Ta", "site_eV": 2.83, "jump_Å": 0.0, "through": "4 O, 2 Ta", "top_eV": 3.14}, {"from": "4 O, 2 Ta", "site_eV": 1.22, "jump_Å": 1.7, "through": "3 O, 3 Ta", "top_eV": 2.59}, {"from": "6 O, 4 Ta", "site_eV": 1.52, "jump_Å": 0.2, "through": "4 O, 4 Ta", "top_eV": 1.86}, {"from": "4 O, 4 Ta", "site_eV": 1.88, "jump_Å": 2.0, "through": "1 N, 2 O, 5 Ta", "rough_path's_top_eV": 5.49}, {"from": "1 N, 2 O, 4 Ta", "site_eV": 5.41, "jump_Å": 3.2, "through": "1 N, 2 O, 4 Ta", "rough_path's_top_eV": 5.66}, {"from": "2 N, 7 Ta", "site_eV": 3.9, "jump_Å": 0.1, "saddle": "none on the potential"}, {"from": "3 N, 7 Ta", "site_eV": 6.0, "jump_Å": 1.0, "through": "3 N, 6 Ta", "top_eV": 5.84}]}}}, "cell 2": {"search": "On the potential, 220 starts, 100 shakes of the lower sites and 634 rough paths gave sites at 99 places over 1 Å apart, and 19 saddles. No saddles were found to join 15 of the paths that were refined, which count by their highest points. Of its 227 minima, 2 weren't used, as the glass there had made a move that, on the potential, also lowers it without the guest. In its further search for the lowest site, 1422 starts had the guest in a host atom's place, and that atom in a hole beside it.", "solution_energy_eV": {"r²SCAN": -1.68, "PBEsol": -1.85, "RPBE": -0.73}, "no_activation_energy": "DFT converged no saddle at the highest top of the lowest chain. r²SCAN's single point at the potential's structure for that top lies 4.52 eV over the lowest site, in total energy on the searches' settings.", "r²SCAN": {"lowest_site": {"neighbours_Å": "Ta 2.47, Ta 2.55, Ta 2.75, Ta 2.77", "charge_e": -0.68, "cell's_moment_μB": {"with_the_guest": 0.0, "glass_alone": 0.0}, "wavenumbers_per_cm": "216, 257, 280", "partial_volume_Å³": -1.4, "estimated_change_at_a_relaxed_volume_eV": 0.0, "host's_largest_move_Å": "N 3.48", "without_the_guest": "the glass relaxes to another state, at +0.78 eV on the searches' settings, and with only some of those moves to one at -0.08", "atoms_near": "Ta 0.59 1.85 1.53; Ta 0.66 1.85 -1.64; Ta -2.55 -0.77 0.68; Ta 0.72 -2.65 -0.35; O -1.22 -2.58 0.34; O 1.69 0.22 2.33; O -2.62 -0.13 -1.25; O -0.05 0.38 -2.90; O 2.59 -1.52 -0.07; O -1.44 -1.09 2.40; N 2.53 1.20 -1.38; O 0.89 -2.08 -2.21; N -2.74 1.21 1.15; O 0.94 -2.45 1.87; N -0.58 1.18 3.11"}, "total_energies_over_the_lowest_site's_on_the_searches'_settings_eV": {"an_even_sample_of_the_places": [["3 Ta", 1.28], ["1 N, 1 O, 5 Ta", 2.53], ["1 N, 1 O, 6 Ta", 3.07], ["3 N, 1 O, 4 Ta", 3.79], ["1 N, 4 Ta", 4.15], ["1 N, 1 O, 5 Ta", 4.48], ["1 N, 6 Ta", 4.99], ["1 O, 4 Ta", 5.63], ["3 N, 1 O, 6 Ta", 5.81], ["2 N, 4 Ta", 7.87]]}}}, "cell 3": {"search": "On the potential, 220 starts, 100 shakes of the lower sites and 551 rough paths gave sites at 98 places over 1 Å apart, and 39 saddles. No saddles were found to join 13 of the paths that were refined, which count by their highest points. In its further search for the lowest site, 1436 starts had the guest in a host atom's place, and that atom in a hole beside it.", "solution_energy_eV": {"r²SCAN": -1.96, "PBEsol": -1.75, "RPBE": -1.13}, "activation_energy_of_permeation_eV": {"r²SCAN": 2.7, "PBEsol": 2.5, "RPBE": 2.9}, "activation_energy_of_diffusion_eV": {"r²SCAN": 4.66, "PBEsol": 4.25, "RPBE": 4.04}, "r²SCAN": {"lowest_site": {"neighbours_Å": "Ta 2.56, Ta 2.58, O 2.78, O 2.90, O 2.91, Ta 3.13", "charge_e": -0.65, "cell's_moment_μB": {"with_the_guest": 0.0, "glass_alone": 0.0}, "wavenumbers_per_cm": "142, 224, 280", "partial_volume_Å³": 7.7, "estimated_change_at_a_relaxed_volume_eV": -0.04, "host's_largest_move_Å": "O 4.06", "without_the_guest": "the glass relaxes to another state, at +0.70 eV on the searches' settings", "atoms_near": "Ta 1.87 -0.04 -1.75; Ta -1.47 -1.09 -1.82; O 0.02 -2.44 -1.34; O 1.32 1.99 -1.64; O 1.98 1.78 1.16; O -1.42 -2.63 0.76; N -1.07 1.32 2.58; Ta -0.56 2.14 -2.21; N -1.97 2.41 -0.42; N 2.74 -1.48 -0.69; N -3.21 -0.55 -0.66"}, "highest_saddle": {"neighbours_Å": "Ta 2.32, Ta 2.43, N 2.53, N 2.54, Ta 2.68, Ta 2.78", "charge_e": -0.69, "cell's_moment_μB": {"with_the_guest": 0.0, "glass_alone": 0.0}, "wavenumbers_per_cm": "192, 282, 436", "partial_volume_Å³": 20.8, "estimated_change_at_a_relaxed_volume_eV": -0.26, "host's_largest_move_Å": "O 1.35", "without_the_guest": "the glass relaxes back", "atoms_near": "Ta 0.44 0.38 -2.25; Ta 0.59 -1.49 1.83; N -1.29 1.76 1.29; N -1.49 -1.82 0.96; Ta -2.53 0.15 0.86; O -0.29 2.33 -1.31; O 2.42 0.16 -1.25; Ta -0.28 -2.68 -0.68; N 2.27 -0.21 1.85; N -0.09 0.10 3.11; N 1.41 2.64 0.98; N 1.54 -2.87 0.31; Ta 0.19 2.05 2.55; O -1.54 0.38 -2.91; Ta 2.65 -1.78 -1.01"}, "total_energies_over_the_lowest_site's_on_the_searches'_settings_eV": {"an_even_sample_of_the_places": [["1 N, 1 O, 5 Ta", 2.33], ["1 N, 4 O, 4 Ta", 3.15], ["2 N, 3 O, 4 Ta", 3.22], ["2 N, 1 O, 6 Ta", 4.52], ["1 N, 5 Ta", 4.26], ["2 N, 2 O, 5 Ta", 4.81], ["1 N, 2 O, 4 Ta", 4.81], ["1 N, 5 Ta", 5.22], ["2 N, 1 O, 7 Ta", 5.52], ["1 N, 1 O, 5 Ta", 6.65]], "one_period_of_the_chain": [{"from": "2 N, 4 Ta", "site_eV": 4.83, "jump_Å": 1.0, "through": "2 N, 4 Ta", "converged_saddle_eV": 4.59}, {"from": "1 N, 2 Ta", "site_eV": 4.98, "jump_Å": 0.9, "through": "2 N, 1 O, 2 Ta", "converged_saddle_eV": 4.56}, {"from": "2 N, 1 O, 5 Ta", "site_eV": 4.76, "jump_Å": 1.6, "through": "3 N, 2 O, 4 Ta", "converged_saddle_eV": 3.93}, {"from": "2 N, 1 O, 4 Ta", "site_eV": 4.16, "jump_Å": 2.2, "through": "1 N, 1 O, 3 Ta", "top_eV": 4.52}, {"from": "1 N, 1 O, 4 Ta", "site_eV": 2.97, "jump_Å": 0.7, "through": "1 N, 2 O, 4 Ta", "top_eV": 3.92}, {"from": "1 N, 1 O, 4 Ta", "site_eV": 3.64, "jump_Å": 0.8, "through": "1 N, 1 O, 4 Ta", "top_eV": 4.84}, {"from": "1 N, 1 O, 4 Ta", "site_eV": 2.66, "jump_Å": 1.5, "through": "4 Ta", "top_eV": 4.1}, {"from": "1 N, 4 Ta", "site_eV": 3.33, "jump_Å": 0.0, "through": "1 N, 1 O, 4 Ta", "top_eV": 3.77}, {"from": "1 N, 1 O, 4 Ta", "site_eV": 3.79, "jump_Å": 1.3, "through": "1 O, 3 Ta", "top_eV": 4.59}, {"from": "2 N, 2 O, 4 Ta", "site_eV": 4.08, "jump_Å": 1.1, "through": "3 N, 1 O, 5 Ta", "top_eV": 4.97}, {"from": "1 N, 1 O, 4 Ta", "site_eV": 3.14, "jump_Å": 2.8, "through": "2 N, 2 O, 3 Ta", "rough_path's_top_eV": 4.79}, {"from": "2 N, 2 O, 3 Ta", "site_eV": 3.12, "jump_Å": 1.0, "through": "3 N, 2 O, 4 Ta", "top_eV": 3.66}, {"from": "2 N, 2 O, 4 Ta", "site_eV": 2.17, "jump_Å": 2.7, "through": "2 N, 2 O, 5 Ta", "top_eV": 2.19}, {"from": "1 N, 3 O, 2 Ta", "site_eV": 1.08, "jump_Å": 1.0, "through": "1 N, 3 O, 2 Ta", "top_eV": 1.17}, {"from": "1 N, 2 O, 2 Ta", "site_eV": 0.97, "jump_Å": 3.2, "through": "3 O, 4 Ta", "top_eV": 4.44}, {"from": "2 O, 4 Ta", "site_eV": 4.57, "jump_Å": 0.5, "through": "1 N, 2 O, 4 Ta", "top_eV": 4.7}, {"from": "4 O, 5 Ta", "site_eV": 3.52, "jump_Å": 1.7, "through": "1 N, 3 O, 4 Ta", "rough_path's_top_eV": 4.33}, {"from": "2 N, 2 O, 4 Ta", "site_eV": 4.47, "jump_Å": 0.8, "saddle": "none on the potential"}]}}}}, "doubts": ["Some of these results are doubtful; see the notes after them."], "notes_on_the_results": {"doubts": ["In cell 1, the guest at another site set off a fall of the glass's own, of 0.36 eV in r²SCAN on the searches' settings, so this cell isn't fully settled. Counted from that lower glass, the site was less deep. That glass's own saddles weren't calculated, so the activation energies are unsure by about as much as the fall.", "In cell 1, at the lowest site one of the host's O atoms has moved 4.2 Å, to another place. The search can miss lower sites of that sort, and the way to this one wasn't calculated.", "In cell 2, the guest at another site set off a fall of the glass's own, of 0.77 eV in r²SCAN on the searches' settings, so this cell isn't fully settled. Counted from that lower glass, the site was less deep.", "In cell 2, at the lowest site one of the host's N atoms has moved 3.5 Å, to another place. The search can miss lower sites of that sort, and the way to this one wasn't calculated.", "In cell 3, at the lowest site one of the host's O atoms has moved 4.1 Å, to another place. The search can miss lower sites of that sort, and the way to this one wasn't calculated.", "The mean activation energies are over only 2 of the 3 cells."]}, "run_times": ["r²SCAN relaxation of the glass alone, in VASP, 3 runs (112 atoms): 549 to 614 s each on 16 vCPUs (AMD EPYC).", "a map of the guest's sites and hops on the learned potential PET-MAD-S 1.6, 3 runs (113 atoms): 6,437 to 9,067 s each on 32 vCPUs (AMD EPYC, Intel Xeon).", "r²SCAN single points, relaxations and vibrations at the guest's sites, in VASP, 11 runs (113 atoms): 480 to 3,472 s each on 32 vCPUs (AMD EPYC, Intel Xeon).", "final r²SCAN single point without spin, in VASP, 14 runs (112 to 113 atoms): 712 to 1,298 s each on 32 vCPUs (AMD EPYC, Intel Xeon).", "final r²SCAN single point with spin, in VASP, 3 runs (112 atoms): 1,394 to 2,124 s each on 32 vCPUs (AMD EPYC, Intel Xeon).", "r²SCAN single points with and without spin, in VASP, 11 runs (112 to 113 atoms): 426 to 724 s each on 16 vCPUs (AMD EPYC, Intel Xeon).", "final PBEsol single point without spin, in VASP, 14 runs (112 to 113 atoms): 287 to 510 s each on 32 vCPUs (AMD EPYC, Intel Xeon).", "final RPBE single point without spin, in VASP, 14 runs (112 to 113 atoms): 337 to 663 s each on 32 vCPUs (AMD EPYC, Intel Xeon).", "r²SCAN relaxation of the glass with its guest taken out, in VASP, 35 runs (112 atoms): 427 to 2,222 s each on 16 vCPUs (AMD EPYC, Intel Xeon).", "r²SCAN single points, saddles and vibrations along the guest's chains of hops, in VASP, 3 runs (113 atoms): 9,011 to 23,119 s each on 32 vCPUs (AMD EPYC, Intel Xeon).", "the guest in the host's atoms' places, on the learned potential PET-MAD-S 1.6, 3 runs (113 atoms): 2,335 to 2,629 s each on 32 vCPUs (AMD EPYC, Intel Xeon).", "r²SCAN single points of the guest's gas or crystal, in VASP (2 atoms): 239 s on 16 vCPUs (AMD EPYC).", "PBEsol single points of the guest's gas or crystal, in VASP (2 atoms): 205 s on 16 vCPUs (AMD EPYC).", "RPBE single points of the guest's gas or crystal, in VASP (2 atoms): 205 s on 16 vCPUs (AMD EPYC)."]}